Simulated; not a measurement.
{"material": "amorphous SiO₂/largely crystalline HfO₂ with an oxide layer of 75% V and 25% Zr", "family": "dipole layers between amorphous silica and largely crystalline hafnia", "design": {"dopant": "Zr", "codopant": "V", "share": 75}, "added_cations_1e14_per_cm2": {"V": 5.44, "Zr": 1.81}, "method": "Learned potentials made this structure. NEP89 quenched the two films, and PET-MAD relaxed them, and then, with every mass set to 25 u, melted the middle of the stack at 5000 K, held it at 3200 K for 4.5 ps, cooled it to 1400 K in 9 ps and then to 100 K, and relaxed it. r²SCAN at 500 eV (PAW, Γ point, dipole correction) then relaxed it for up to 12 steps, towards 0.12 eV/Å. Atoms tagged 0 stayed where the potentials put them, and those tagged 2 moved as one body. The undoped stacks' and crystalline oxides' values were calculated beforehand in the DFT code, with the same PAW files. A threshold shift is the vacuum step of a blank, which is the same stack with a layer of HfO₂, less this stack's.", "check_against_measurements": "This method missed its check: for six elements, differences between mean shifts were 0.32 V off, where 0.25 was allowed and predicting no change gives 0.44. That supports a large change's direction, and not its size. The other quantities are unchecked. No measured shift was compared for V. No measured shift was compared for Zr.", "limits": "There is no silicon channel, gate metal or fixed charge, and the layer was put at the interface by hand. The potentials have no explicit long-range electrostatics. PET-MAD's energies favour large dipoles more than r²SCAN's do, so it probably exaggerates differences between layers. The slab's free faces can set its gap. The melt's height is fixed by an assumed volume for each oxide, which the added thickness mostly repeats.", "note": "This is one small glass. Its step scatters from glass to glass by 0.6 to 1.2 V, depending on the layer, so only the mean of many is a prediction. A state's shares are as the DFT code divides it among the atoms, and another division would give other shares.", "zero_of_the_shifts": "The blank only adds HfO₂ to HfO₂, which should shift nothing, yet its vacuum step lies 0.26 ± 0.05 V from that of the stack with no layer, for an unknown cause. So the zero of these shifts is unsure by about that much, and those from the blank were mostly more negative than the measured ones. This layer's mean shift is negative from the blank and positive from the stack with no layer, so the calculation doesn't show which way it moves a threshold.", "threshold_shift_of_all_cells_V": {"mean": -0.141, "standard_error": 0.065, "cells": 125, "mean_from_the_stack_with_no_layer": 0.126}, "r2SCAN": {"vacuum_step_hafnia_less_silica_eV": -1.797, "slab_gap_eV": 2.286, "highest_filled_state_shares": {"O": 0.95, "Si": 0.0, "Hf": 0.02, "V": 0.02, "Zr": 0.0}, "lowest_empty_state_shares": {"O": 0.23, "Si": 0.0, "Hf": 0.01, "V": 0.74, "Zr": 0.02}, "threshold_shift_V": 0.209, "largest_force_left_eV_per_angstrom": 0.093, "dopants": {"V": {"effective_coordination_number": 3.77, "oxygen_bond_angstrom": 1.715, "share_of_its_oxygens_on_Si": 0.0, "share_of_its_oxygens_on_Hf": 0.55}, "Zr": {"effective_coordination_number": 4.88, "oxygen_bond_angstrom": 2.065, "share_of_its_oxygens_on_Si": 0.0, "share_of_its_oxygens_on_Hf": 0.5}}, "Si_O_Si_bridges": 48, "oxygens_on_one_Si": 0, "O_O_bonds": 0}, "structure_from_the_learned_potentials": {"cell_angstrom": [10.5, 10.5, 30.0], "elements": "O Si O O Si O O O O O O O Si Si O O Si Si O O Si O O O O O O Si Si O Si Si O Si Si Si O Si O O O Si Si O O O O O Si Si O O Si Si O O O O O O Si O O O O Si O O O O Si O O O O Hf O O Hf O O O O O O O Hf O O O O O O Hf O O O O Hf O O O Hf Hf O O Hf Hf O O O O O O O O Hf O Hf O Hf Hf O Hf O Hf O Hf O Hf Hf O Hf O O Hf O Hf Hf O O Hf O Hf V O O O O V V O O O O Zr O O O O O V O O O O O Zr V V O", "tags": "111010100010011100000100100111111011000101011111000100100001010010110010122222112211112221212122112212111122211111121222122221212111212122211211111111111111111111111111111", "positions_angstrom": [[2.498, 5.395, 10.365], [1.929, 8.135, 12.032], [10.243, 1.908, 11.113], [10.174, 3.996, 5.321], [6.018, 1.605, 11.876], [6.128, 1.006, 5.798], [5.67, 1.517, 10.292], [4.032, 7.667, 8.422], [0.287, 7.834, 7.636], [8.171, 8.088, 7.986], [5.712, 5.007, 17.142], [9.475, 1.37, 5.712], [5.433, 10.312, 6.693], [3.2, 4.128, 9.614], [9.818, 8.414, 9.952], [8.909, 10.143, 11.618], [9.619, 8.668, 8.386], [2.504, 10.096, 6.954], [2.319, 4.42, 5.699], [2.261, 8.677, 6.152], [0.765, 8.012, 6.092], [6.847, 7.044, 10.014], [1.303, 0.606, 6.581], [10.314, 9.224, 5.481], [8.358, 7.561, 12.038], [5.412, 8.695, 6.375], [7.575, 3.194, 5.622], [2.283, 5.228, 11.991], [4.683, 9.332, 12.002], [4.669, 4.08, 10.337], [6.829, 7.052, 11.635], [8.787, 1.154, 11.074], [10.234, 4.166, 9.903], [4.936, 7.294, 7.118], [5.09, 4.416, 11.893], [0.693, 3.201, 10.783], [6.409, 2.52, 7.925], [6.594, 1.3, 8.986], [6.242, 6.45, 7.565], [2.103, 2.911, 9.942], [8.523, 5.543, 8.544], [9.486, 8.648, 11.521], [10.264, 0.127, 6.365], [8.118, 1.189, 9.574], [1.179, 4.02, 12.119], [4.548, 9.922, 15.534], [6.276, 5.544, 12.024], [5.762, 8.137, 12.219], [9.132, 2.937, 6.029], [0.816, 5.0, 5.953], [6.099, 10.469, 8.176], [2.218, 8.087, 10.43], [6.217, 2.586, 6.3], [9.75, 4.507, 8.418], [3.208, 8.974, 12.661], [9.269, 3.171, 7.633], [0.504, 5.069, 7.551], [4.152, 6.164, 6.241], [0.719, 6.55, 5.388], [4.425, 9.437, 10.396], [3.755, 4.588, 6.472], [3.728, 4.875, 12.647], [2.544, 9.824, 8.546], [3.454, 4.271, 8.036], [0.418, 8.679, 12.3], [7.463, 6.754, 8.558], [5.467, 2.969, 12.54], [7.632, 1.742, 12.061], [3.888, 0.28, 6.552], [4.923, 3.544, 5.973], [3.321, 8.724, 9.442], [9.679, 10.195, 7.828], [1.326, 0.694, 20.778], [2.667, 2.455, 22.659], [10.442, 2.446, 22.854], [4.072, 7.696, 23.149], [2.7, 0.698, 24.61], [7.951, 0.698, 24.611], [10.187, 4.069, 18.919], [8.776, 10.027, 18.788], [10.435, 5.943, 22.858], [7.945, 4.197, 24.625], [3.743, 2.534, 18.987], [8.708, 4.191, 20.884], [6.227, 5.647, 19.689], [1.947, 7.546, 17.191], [9.318, 4.193, 23.15], [2.695, 4.195, 24.62], [0.261, 0.692, 24.669], [3.575, 6.09, 15.609], [2.659, 5.941, 22.662], [9.354, 5.998, 19.075], [7.909, 5.941, 22.664], [7.956, 6.136, 20.541], [7.918, 2.457, 22.664], [10.442, 9.441, 22.85], [6.103, 0.343, 17.81], [3.792, 7.683, 21.052], [1.409, 2.446, 24.242], [7.948, 7.694, 24.615], [1.261, 5.546, 18.514], [5.507, 7.701, 24.679], [5.138, 7.539, 19.444], [10.457, 0.749, 19.262], [10.122, 1.589, 14.706], [1.136, 4.208, 20.717], [4.071, 4.197, 23.149], [6.66, 2.449, 24.246], [5.188, 9.446, 22.858], [6.128, 2.784, 19.537], [9.101, 0.617, 21.029], [7.513, 2.085, 15.651], [4.007, 9.35, 19.134], [3.79, 4.178, 20.953], [9.052, 2.324, 19.123], [0.257, 7.694, 24.674], [4.895, 4.323, 18.864], [5.511, 0.697, 24.672], [9.323, 7.692, 23.146], [5.504, 4.197, 24.678], [7.8, 9.358, 20.561], [4.077, 0.699, 23.146], [2.696, 7.694, 24.617], [6.655, 5.946, 24.25], [5.192, 2.45, 22.857], [7.752, 2.264, 20.574], [5.185, 5.949, 22.863], [2.434, 9.39, 20.525], [2.666, 9.444, 22.661], [2.406, 5.802, 20.562], [0.401, 7.448, 18.587], [6.509, 7.841, 20.94], [1.408, 9.442, 24.242], [1.34, 7.524, 20.436], [7.918, 9.444, 22.662], [2.341, 2.519, 20.562], [0.254, 4.193, 24.676], [9.328, 0.693, 23.144], [6.658, 9.446, 24.244], [3.786, 0.723, 21.004], [6.537, 0.474, 20.571], [1.404, 5.941, 24.246], [1.102, 5.293, 15.778], [4.97, 0.893, 19.33], [5.218, 6.386, 16.209], [7.615, 9.631, 16.007], [4.681, 2.266, 16.244], [9.111, 7.81, 20.992], [3.16, 0.667, 17.665], [9.032, 2.933, 15.512], [3.228, 2.364, 17.017], [5.338, 0.254, 12.548], [1.968, 2.234, 15.842], [9.47, 8.021, 17.197], [7.091, 8.199, 18.609], [3.288, 9.279, 16.853], [3.772, 6.048, 19.071], [1.082, 2.458, 18.911], [3.147, 4.148, 17.361], [9.664, 3.713, 16.988], [1.682, 9.955, 15.542], [0.795, 0.888, 15.75], [4.847, 7.778, 17.295], [10.477, 0.743, 17.174], [1.844, 6.63, 12.62], [8.865, 4.037, 14.405], [1.038, 9.448, 18.944], [6.137, 0.608, 15.921], [2.246, 5.717, 16.749], [8.152, 9.007, 17.488], [6.228, 6.746, 15.044]]}, "structure_after_r2SCAN": {"cell_angstrom": [10.5, 10.5, 30.0], "elements": "O Si O O Si O O O O O O O Si Si O O Si Si O O Si O O O O O O Si Si O Si Si O Si Si Si O Si O O O Si Si O O O O O Si Si O O Si Si O O O O O O Si O O O O Si O O O O Si O O O O Hf O O Hf O O O O O O O Hf O O O O O O Hf O O O O Hf O O O Hf Hf O O Hf Hf O O O O O O O O Hf O Hf O Hf Hf O Hf O Hf O Hf O Hf Hf O Hf O O Hf O Hf Hf O O Hf O Hf V O O O O V V O O O O Zr O O O O O V O O O O O Zr V V O", "tags": "111010100010011100000100100111111011000101011111000100100001010010110010122222112211112221212122112212111122211111121222122221212111212122211211111111111111111111111111111", "positions_angstrom": [[2.496, 5.374, 10.352], [1.909, 8.11, 11.999], [10.243, 1.884, 11.1], [10.174, 3.996, 5.321], [6.018, 1.588, 11.872], [6.128, 1.006, 5.798], [5.662, 1.484, 10.296], [4.032, 7.667, 8.422], [0.287, 7.834, 7.636], [8.171, 8.088, 7.986], [5.498, 4.814, 16.762], [9.475, 1.37, 5.712], [5.433, 10.312, 6.693], [3.194, 4.105, 9.604], [9.812, 8.389, 9.95], [8.894, 10.119, 11.598], [9.619, 8.668, 8.386], [2.504, 10.096, 6.954], [2.319, 4.42, 5.699], [2.261, 8.677, 6.152], [0.765, 8.012, 6.092], [6.842, 7.058, 10.009], [1.303, 0.606, 6.581], [10.314, 9.224, 5.481], [8.349, 7.538, 12.042], [5.412, 8.695, 6.375], [7.575, 3.194, 5.622], [2.278, 5.203, 11.973], [4.667, 9.309, 11.997], [4.665, 4.047, 10.319], [6.822, 7.035, 11.627], [8.788, 1.134, 11.067], [10.23, 4.157, 9.903], [4.936, 7.294, 7.118], [5.09, 4.393, 11.868], [0.688, 3.18, 10.769], [6.409, 2.52, 7.925], [6.594, 1.3, 8.986], [6.242, 6.45, 7.565], [2.096, 2.891, 9.928], [8.523, 5.543, 8.544], [9.47, 8.624, 11.512], [10.264, 0.127, 6.365], [8.115, 1.189, 9.57], [1.177, 3.994, 12.108], [4.293, 9.643, 15.163], [6.27, 5.522, 11.981], [5.759, 8.13, 12.21], [9.132, 2.937, 6.029], [0.816, 5.0, 5.953], [6.099, 10.469, 8.176], [2.21, 8.061, 10.404], [6.217, 2.586, 6.3], [9.75, 4.507, 8.418], [3.184, 8.952, 12.62], [9.269, 3.171, 7.633], [0.504, 5.069, 7.551], [4.152, 6.164, 6.241], [0.719, 6.55, 5.388], [4.42, 9.434, 10.395], [3.755, 4.588, 6.472], [3.726, 4.849, 12.616], [2.544, 9.824, 8.546], [3.454, 4.271, 8.036], [0.405, 8.659, 12.282], [7.463, 6.754, 8.558], [5.462, 2.95, 12.53], [7.626, 1.708, 12.053], [3.888, 0.28, 6.552], [4.923, 3.544, 5.973], [3.318, 8.72, 9.434], [9.679, 10.195, 7.828], [1.03, 0.478, 20.354], [2.348, 2.248, 22.243], [10.123, 2.239, 22.437], [3.753, 7.489, 22.733], [2.381, 0.491, 24.194], [7.632, 0.491, 24.194], [9.91, 3.852, 18.505], [8.477, 9.823, 18.351], [10.116, 5.736, 22.442], [7.626, 3.99, 24.208], [3.456, 2.332, 18.558], [8.403, 3.988, 20.469], [5.926, 5.43, 19.32], [1.709, 7.328, 16.809], [8.999, 3.986, 22.733], [2.376, 3.988, 24.203], [-0.058, 0.484, 24.252], [3.374, 5.957, 15.245], [2.34, 5.734, 22.246], [9.096, 5.783, 18.661], [7.59, 5.734, 22.247], [7.673, 5.94, 20.109], [7.599, 2.25, 22.247], [10.123, 9.234, 22.434], [5.806, 0.055, 17.381], [3.48, 7.462, 20.642], [1.09, 2.239, 23.825], [7.629, 7.487, 24.198], [1.002, 5.314, 18.082], [5.188, 7.494, 24.263], [4.846, 7.32, 19.068], [10.167, 0.537, 18.834], [9.883, 1.378, 14.266], [0.841, 3.993, 20.296], [3.752, 3.99, 22.732], [6.341, 2.242, 23.83], [4.869, 9.239, 22.441], [5.85, 2.556, 19.092], [8.806, 0.409, 20.604], [7.288, 1.816, 15.316], [3.699, 9.122, 18.73], [3.492, 3.962, 20.538], [8.77, 2.121, 18.71], [-0.062, 7.487, 24.258], [4.63, 4.114, 18.446], [5.192, 0.49, 24.255], [9.004, 7.485, 22.73], [5.185, 3.99, 24.262], [7.514, 9.15, 20.144], [3.758, 0.492, 22.729], [2.377, 7.487, 24.2], [6.336, 5.739, 23.833], [4.874, 2.243, 22.44], [7.464, 2.057, 20.152], [4.866, 5.742, 22.446], [2.128, 9.176, 20.106], [2.347, 9.238, 22.244], [2.114, 5.582, 20.146], [0.14, 7.224, 18.155], [6.208, 7.65, 20.545], [1.089, 9.234, 23.825], [1.047, 7.3, 20.003], [7.599, 9.237, 22.246], [2.057, 2.296, 20.138], [-0.065, 3.986, 24.259], [9.009, 0.486, 22.728], [6.339, 9.239, 23.827], [3.494, 0.523, 20.568], [6.252, 0.262, 20.136], [1.085, 5.734, 23.829], [0.919, 5.055, 15.364], [4.7, 0.683, 18.899], [5.015, 6.209, 15.848], [7.336, 9.344, 15.587], [4.44, 2.005, 15.826], [8.822, 7.61, 20.584], [2.904, 0.457, 17.268], [8.779, 2.693, 15.121], [2.988, 2.129, 16.596], [5.338, 0.234, 12.586], [1.731, 1.999, 15.422], [9.21, 7.812, 16.778], [6.88, 7.903, 18.242], [3.022, 9.046, 16.474], [3.483, 5.827, 18.656], [0.804, 2.241, 18.491], [2.939, 3.939, 16.912], [9.426, 3.486, 16.573], [1.419, 9.732, 15.154], [0.536, 0.669, 15.327], [4.633, 7.575, 16.95], [10.193, 0.568, 16.744], [1.832, 6.608, 12.592], [8.552, 3.817, 14.05], [0.743, 9.234, 18.519], [5.888, 0.334, 15.483], [2.034, 5.49, 16.365], [7.872, 8.758, 17.082], [6.068, 6.59, 14.726]]}, "run_times": ["melt and quench of 2 cells with the learned potential PET-MAD, 64 runs (171 atoms): 2,370 to 6,006 s each on 4 vCPUs (AMD EPYC, Intel Xeon).", "r²SCAN relaxation, 128 runs (171 atoms): 114 to 1,258 s each on 16 vCPUs (AMD EPYC, Intel Xeon).", "HSE06 single point, 3 runs (171 atoms): 1,173 to 1,382 s each on 16 vCPUs (Intel Xeon)."]}